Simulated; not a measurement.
{"formula": "SrMgIn3", "space_group": "I-4m2", "property": "shifts of the vibrations at Γ with pressure", "method": {"name": "harmonic modes at Γ, from force constants by perturbation theory in r²SCAN, in cells with 2% less and more volume, with the shape and atoms relaxed", "program": "The DFT code, with our own scripts for the modes and their slopes", "known_error": "In our only test on a metal, Sb, the slope was nearly twice the measured one, while in 14 insulators without moments, half of 62 measured slopes, all under 10 cm⁻¹ per GPa, were met within 0.4."}, "notes": ["A Grüneisen parameter is −d ln ν/d ln V, and a slope is that times the frequency over the bulk modulus, both at zero pressure and 0 K.", "In our tests, two codes' Grüneisen parameters differed by up to 0.15 for lines above 170 cm⁻¹, and mostly by up to 0.4 for those from 90 to 150, and none under 90 was compared. For a line near 90 cm⁻¹ that pressure softens fast, they were −5.9 and −4.4.", "In our tests on 20 non-magnetic metals in r²SCAN, 1.5 times the k-points along each axis changed the highest line's Grüneisen parameter by 3% or less in 18, and by 10 and 14% in the other two.", "The k-points can move a metal's low modes far: in our tests a denser mesh raised one by half in one metal, and made a large imaginary one real in another."], "caution": "Some of these results are doubtful; see the notes after them.", "values": {"highest_mode_slope_cm-1_per_GPa": 8.1, "highest_mode_gruneisen_parameter": 1.67, "least_gruneisen_parameter_of_modes_from_50_cm-1": 1.3, "modes": [{"frequency_cm-1": 52, "symmetry": "E", "allowed_in": "Raman and infrared", "gruneisen_parameter": 1.3, "slope_cm-1_per_GPa": 1.6, "kinetic_energy_and_motion": "In 95%"}, {"frequency_cm-1": 76, "symmetry": "B2", "allowed_in": "Raman and infrared", "gruneisen_parameter": 2.1, "slope_cm-1_per_GPa": 3.9, "kinetic_energy_and_motion": "Sr 80%, In 20%"}, {"frequency_cm-1": 94, "symmetry": "E", "allowed_in": "Raman and infrared", "gruneisen_parameter": 2.2, "slope_cm-1_per_GPa": 4.9, "kinetic_energy_and_motion": "Sr 75%, In 23%"}, {"frequency_cm-1": 119, "symmetry": "B2", "allowed_in": "Raman and infrared", "gruneisen_parameter": 1.5, "slope_cm-1_per_GPa": 4.2, "kinetic_energy_and_motion": "In 93%"}, {"frequency_cm-1": 133, "symmetry": "E", "allowed_in": "Raman and infrared", "gruneisen_parameter": 1.6, "slope_cm-1_per_GPa": 5.0, "kinetic_energy_and_motion": "In 94%"}, {"frequency_cm-1": 169, "symmetry": "A1", "allowed_in": "Raman", "gruneisen_parameter": 1.6, "slope_cm-1_per_GPa": 6.5, "kinetic_energy_and_motion": "In 100%"}, {"frequency_cm-1": 202, "symmetry": "B2", "allowed_in": "Raman and infrared", "gruneisen_parameter": 1.42, "slope_cm-1_per_GPa": 6.9, "kinetic_energy_and_motion": "Mg 88%"}, {"frequency_cm-1": 203, "symmetry": "E", "allowed_in": "Raman and infrared", "gruneisen_parameter": 1.67, "slope_cm-1_per_GPa": 8.1, "kinetic_energy_and_motion": "Mg 87%"}], "bulk_modulus_GPa": 42, "percent_change_of_axes_for_1_percent_of_volume": {"a": 0.36, "c": 0.28}}, "structure": {"cell": {"a": 4.697, "c": 12.68}, "sites": [["Sr", "2a", 0, 0, 0], ["Mg", "2c", 0, 0.5, 0.25], ["In", "2d", 0, 0.5, 0.75], ["In", "4e", 0, 0, 0.389]], "relaxed_in": "r²SCAN", "starting_structure": "a calculated one from the Materials Project"}, "ground_state": {"method": "r²SCAN", "program": "dft", "energy_above_hull_meV_per_atom": 0, "magnetic_order": "none"}, "notes_on_the_results": {"notes": ["If it's really a metal, free electrons largely hide the infrared lines.", "A separate calculation of its harmonic spectrum, by frozen waves, found no imaginary mode at its own wavevectors.", "The remaining notes are on the crystal's structure and ground state.", "Learned potentials relaxed some other structures of this formula and put them higher, and DFT didn't calculate them, so one may still be lower."]}, "run_times": {"this_property": ["r²SCAN relaxation in a fixed cell, 5 runs (5 atoms, 800 k-points): from 8 s to 12 s (both of those: 2 steps) on 16 vCPUs (AMD EPYC), summing to 50 s.", "r²SCAN DFPT Γ-point phonons with their ground state, 3 runs (5 atoms, 800 k-points): 4.0 to 5.1 min each on 16 vCPUs (AMD EPYC), summing to 14 min.", "Together these used 3.9 vCPU-hours."]}}